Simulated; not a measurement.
{"material": "amorphous SiO₂/largely crystalline HfO₂ with an oxide layer of 75% V and 25% Be", "family": "dipole layers between amorphous silica and largely crystalline hafnia", "design": {"dopant": "Be", "codopant": "V", "share": 75}, "added_cations_1e14_per_cm2": {"Be": 1.81, "V": 5.44}, "method": "Learned potentials made this structure. NEP89 quenched the two films, and PET-MAD relaxed them, and then, with every mass set to 25 u, melted the middle of the stack at 5000 K, held it at 3200 K for 4.5 ps, cooled it to 1400 K in 9 ps and then to 100 K, and relaxed it. r²SCAN at 500 eV (PAW, Γ point, dipole correction) then relaxed it for up to 12 steps, towards 0.12 eV/Å. Atoms tagged 0 stayed where the potentials put them, and those tagged 2 moved as one body. The undoped stacks' and crystalline oxides' values were calculated beforehand in the DFT code, with the same PAW files. A threshold shift is the vacuum step of a blank, which is the same stack with a layer of HfO₂, less this stack's.", "check_against_measurements": "This method missed its check: for six elements, differences between mean shifts were 0.32 V off, where 0.25 was allowed and predicting no change gives 0.44. That supports a large change's direction, and not its size. The other quantities are unchecked. No measured shift was compared for Be. No measured shift was compared for V.", "limits": "There is no silicon channel, gate metal or fixed charge, and the layer was put at the interface by hand. The potentials have no explicit long-range electrostatics. PET-MAD's energies favour large dipoles more than r²SCAN's do, so it probably exaggerates differences between layers. The slab's free faces can set its gap. The melt's height is fixed by an assumed volume for each oxide, which the added thickness mostly repeats.", "note": "This is one small glass. Its step scatters from glass to glass by 0.6 to 1.2 V, depending on the layer, so only the mean of many is a prediction. A state's shares are as the DFT code divides it among the atoms, and another division would give other shares.", "zero_of_the_shifts": "The blank only adds HfO₂ to HfO₂, which should shift nothing, yet its vacuum step lies 0.26 ± 0.05 V from that of the stack with no layer, for an unknown cause. So the zero of these shifts is unsure by about that much, and those from the blank were mostly more negative than the measured ones.", "threshold_shift_of_all_cells_V": {"mean": 0.0, "standard_error": 0.072, "cells": 127, "mean_from_the_stack_with_no_layer": 0.265}, "r2SCAN": {"vacuum_step_hafnia_less_silica_eV": -1.307, "slab_gap_eV": 2.388, "highest_filled_state_shares": {"O": 0.95, "Si": 0.0, "Hf": 0.04, "V": 0.0, "Be": 0.0}, "lowest_empty_state_shares": {"O": 0.26, "Si": 0.01, "Hf": 0.01, "V": 0.72, "Be": 0.0}, "threshold_shift_V": -0.115, "largest_force_left_eV_per_angstrom": 0.114, "dopants": {"Be": {"effective_coordination_number": 3.8, "oxygen_bond_angstrom": 1.659, "share_of_its_oxygens_on_Si": 0.12, "share_of_its_oxygens_on_Hf": 0.88}, "V": {"effective_coordination_number": 3.76, "oxygen_bond_angstrom": 1.71, "share_of_its_oxygens_on_Si": 0.24, "share_of_its_oxygens_on_Hf": 0.48}}, "Si_O_Si_bridges": 44, "oxygens_on_one_Si": 9, "O_O_bonds": 0}, "structure_from_the_learned_potentials": {"cell_angstrom": [10.5, 10.5, 29.0], "elements": "O O Si O O O O O O Si Si O Si Si Si O O O Si O O O Si O O O Si Si O O Si O O O Si O Si O O Si O O O O O Si O Si O Si Si O O Si Si Si O O O O O Si O O O O Si Si O O O O Hf Hf O Hf O O Hf O Hf O O Hf Hf O Hf O Hf O O O O O O Hf O O O O O Hf O Hf O O Hf Hf O O Hf O O O O O O O O O Hf O O O O Hf O O Hf Hf Hf O O Hf O Hf Hf O O O O O Hf O V V O O O O O O O O O O O O V Be O V O O O Be V V O", "tags": "1000010001111101010001000001111010010001110111011001110010010001001010101112121211112221212222111111221111212121222121221211221211112222222211221111111111111111111111111", "positions_angstrom": [[5.31, 4.217, 10.013], [2.27, 1.735, 8.232], [4.449, 5.534, 6.035], [8.019, 7.15, 5.042], [8.524, 3.012, 6.267], [0.078, 4.813, 10.382], [5.318, 6.712, 5.294], [0.569, 9.319, 8.482], [6.514, 10.289, 7.532], [3.034, 0.806, 9.34], [0.353, 8.617, 11.447], [5.826, 8.778, 9.622], [0.638, 0.918, 11.158], [2.26, 1.509, 13.485], [6.81, 8.898, 8.35], [9.993, 8.092, 12.757], [5.598, 1.404, 5.669], [8.33, 9.027, 8.96], [6.651, 0.181, 5.934], [6.735, 7.722, 7.24], [9.37, 0.597, 7.686], [3.527, 2.009, 12.556], [8.494, 4.187, 7.379], [1.124, 5.967, 8.158], [9.398, 8.479, 6.733], [2.342, 7.92, 7.011], [1.857, 1.486, 6.645], [9.794, 3.436, 10.001], [4.384, 1.375, 10.034], [2.856, 7.061, 13.445], [7.463, 2.934, 12.124], [7.057, 4.287, 8.08], [4.573, 5.338, 12.218], [2.818, 5.676, 5.941], [5.484, 4.293, 8.424], [2.369, 4.756, 12.882], [4.62, 2.615, 6.167], [8.17, 0.663, 5.498], [8.886, 5.684, 6.963], [5.75, 7.928, 10.99], [1.823, 8.894, 11.989], [6.374, 6.477, 10.617], [1.88, 10.378, 6.413], [4.232, 7.704, 11.563], [0.167, 2.122, 10.233], [0.971, 6.065, 9.831], [4.791, 5.529, 7.63], [3.203, 6.183, 12.08], [4.671, 10.254, 12.112], [1.972, 9.331, 7.646], [1.638, 6.504, 6.691], [8.447, 3.077, 10.836], [7.487, 10.267, 14.053], [5.828, 5.105, 11.267], [9.27, 1.555, 6.363], [6.573, 7.714, 5.62], [0.228, 7.443, 10.327], [0.367, 1.914, 6.086], [4.869, 4.063, 5.435], [6.189, 1.95, 11.866], [4.868, 2.918, 7.769], [9.285, 6.987, 6.081], [3.149, 9.836, 8.638], [6.906, 4.446, 12.25], [9.59, 3.572, 8.407], [6.321, 9.27, 5.148], [4.715, 1.29, 11.644], [9.541, 9.507, 7.989], [2.094, 0.577, 10.608], [3.066, 2.214, 5.847], [2.384, 6.073, 10.66], [0.346, 6.641, 5.69], [3.117, 1.69, 18.432], [4.637, 9.646, 19.822], [2.832, 8.413, 20.149], [3.004, 0.71, 22.421], [6.399, 0.391, 20.383], [8.253, 9.802, 21.942], [0.96, 9.405, 19.74], [6.502, 7.397, 23.955], [1.356, 9.378, 16.428], [6.74, 8.458, 12.189], [0.452, 10.458, 17.956], [4.591, 9.577, 16.437], [10.003, 5.958, 22.432], [2.999, 4.584, 23.906], [8.257, 3.293, 23.528], [6.231, 2.986, 19.364], [4.755, 8.545, 23.526], [6.515, 5.61, 20.406], [1.255, 7.074, 22.139], [4.752, 1.829, 22.135], [4.754, 7.076, 22.137], [3.001, 9.834, 23.889], [4.247, 2.924, 17.172], [8.372, 4.914, 19.79], [10.097, 5.658, 20.318], [8.172, 7.763, 14.703], [4.6, 3.639, 14.561], [9.739, 8.49, 19.79], [10.002, 7.396, 23.955], [3.004, 5.957, 22.432], [3.01, 0.472, 20.087], [1.299, 4.278, 19.669], [0.69, 7.364, 15.215], [9.993, 0.533, 20.257], [6.503, 5.96, 22.429], [9.821, 1.654, 18.246], [10.007, 2.144, 23.948], [5.059, 0.504, 18.301], [8.254, 8.548, 23.527], [6.58, 8.435, 19.504], [8.258, 4.552, 21.949], [1.258, 1.828, 22.13], [1.249, 9.8, 21.941], [3.248, 3.251, 19.744], [6.506, 9.84, 23.898], [4.318, 8.466, 18.141], [4.759, 9.801, 21.943], [10.008, 4.586, 23.906], [8.236, 9.781, 19.879], [3.004, 2.14, 23.955], [2.047, 2.661, 14.657], [9.488, 3.41, 19.191], [4.749, 4.55, 21.949], [4.753, 3.293, 23.53], [6.876, 3.064, 16.089], [6.504, 4.587, 23.9], [3.448, 9.049, 13.122], [4.936, 4.398, 19.825], [2.939, 6.936, 18.732], [1.254, 2.484, 18.479], [8.252, 7.077, 22.138], [10.005, 0.709, 22.422], [6.503, 2.146, 23.951], [1.254, 8.544, 23.526], [6.503, 0.711, 22.423], [3.006, 7.394, 23.958], [10.003, 9.838, 23.897], [8.255, 1.828, 22.135], [3.025, 5.69, 20.34], [5.159, 0.952, 15.541], [1.256, 3.293, 23.528], [1.254, 4.549, 21.947], [6.901, 8.818, 13.894], [2.893, 4.18, 14.368], [3.018, 8.347, 15.657], [1.66, 5.449, 18.227], [7.703, 6.205, 18.233], [10.193, 9.675, 15.148], [2.56, 0.07, 14.16], [10.212, 10.077, 11.062], [9.477, 2.071, 16.296], [2.866, 0.145, 16.945], [6.362, 8.121, 16.832], [8.216, 2.524, 13.506], [2.611, 5.419, 15.445], [5.229, 8.859, 14.505], [5.23, 2.603, 15.838], [2.337, 6.958, 14.961], [9.007, 4.494, 15.245], [9.867, 8.169, 14.473], [0.85, 1.428, 12.685], [1.443, 8.187, 18.012], [4.887, 5.987, 18.372], [6.465, 1.397, 19.076], [8.48, 3.012, 15.225], [6.317, 7.195, 18.22], [7.96, 0.785, 18.507]]}, "structure_after_r2SCAN": {"cell_angstrom": [10.5, 10.5, 29.0], "elements": "O O Si O O O O O O Si Si O Si Si Si O O O Si O O O Si O O O Si Si O O Si O O O Si O Si O O Si O O O O O Si O Si O Si Si O O Si Si Si O O O O O Si O O O O Si Si O O O O Hf Hf O Hf O O Hf O Hf O O Hf Hf O Hf O Hf O O O O O O Hf O O O O O Hf O Hf O O Hf Hf O O Hf O O O O O O O O O Hf O O O O Hf O O Hf Hf Hf O O Hf O Hf Hf O O O O O Hf O V V O O O O O O O O O O O O V Be O V O O O Be V V O", "tags": "1000010001111101010001000001111010010001110111011001110010010001001010101112121211112221212222111111221111212121222121221211221211112222222211221111111111111111111111111", "positions_angstrom": [[5.292, 4.214, 10.007], [2.27, 1.735, 8.232], [4.449, 5.534, 6.035], [8.019, 7.15, 5.042], [8.524, 3.012, 6.267], [0.026, 4.816, 10.39], [5.318, 6.712, 5.294], [0.569, 9.319, 8.482], [6.514, 10.289, 7.532], [3.007, 0.798, 9.343], [0.244, 8.606, 11.376], [5.79, 8.761, 9.587], [0.586, 0.903, 11.117], [2.178, 1.505, 13.441], [6.81, 8.898, 8.35], [9.785, 8.053, 12.602], [5.598, 1.404, 5.669], [8.327, 9.028, 8.96], [6.651, 0.181, 5.934], [6.735, 7.722, 7.24], [9.37, 0.597, 7.686], [3.461, 2.015, 12.547], [8.494, 4.187, 7.379], [1.124, 5.967, 8.158], [9.398, 8.479, 6.733], [2.342, 7.92, 7.011], [1.857, 1.486, 6.645], [9.765, 3.429, 9.998], [4.337, 1.387, 10.041], [2.758, 7.007, 13.354], [7.407, 2.905, 12.084], [7.057, 4.287, 8.08], [4.534, 5.316, 12.207], [2.818, 5.676, 5.941], [5.484, 4.293, 8.424], [2.32, 4.695, 12.833], [4.62, 2.615, 6.167], [8.17, 0.663, 5.498], [8.886, 5.684, 6.963], [5.69, 7.927, 10.961], [1.688, 8.861, 11.981], [6.343, 6.478, 10.63], [1.88, 10.378, 6.413], [4.172, 7.684, 11.523], [0.15, 2.121, 10.195], [0.93, 6.046, 9.808], [4.791, 5.529, 7.63], [3.164, 6.146, 12.021], [4.565, 10.238, 12.091], [1.972, 9.331, 7.646], [1.638, 6.504, 6.691], [8.409, 3.047, 10.81], [7.367, 10.291, 14.054], [5.796, 5.101, 11.261], [9.27, 1.555, 6.363], [6.573, 7.714, 5.62], [0.184, 7.429, 10.258], [0.367, 1.914, 6.086], [4.869, 4.063, 5.435], [6.124, 1.932, 11.86], [4.868, 2.918, 7.769], [9.285, 6.987, 6.081], [3.149, 9.836, 8.638], [6.873, 4.423, 12.228], [9.59, 3.572, 8.407], [6.321, 9.27, 5.148], [4.646, 1.278, 11.648], [9.541, 9.507, 7.989], [2.048, 0.538, 10.595], [3.066, 2.214, 5.847], [2.35, 6.034, 10.612], [0.346, 6.641, 5.69], [2.782, 1.512, 18.287], [4.308, 9.395, 19.629], [2.508, 8.144, 19.956], [2.639, 0.442, 22.203], [6.068, 0.141, 20.176], [7.889, 9.534, 21.724], [0.66, 9.154, 19.529], [6.138, 7.129, 23.737], [1.144, 9.271, 16.245], [6.669, 8.516, 12.136], [0.224, 10.277, 17.784], [4.376, 9.509, 16.351], [9.639, 5.69, 22.214], [2.635, 4.316, 23.688], [7.892, 3.025, 23.31], [6.016, 2.772, 19.236], [4.39, 8.277, 23.308], [6.136, 5.381, 20.178], [0.89, 6.806, 21.922], [4.388, 1.561, 21.917], [4.39, 6.808, 21.919], [2.637, 9.566, 23.671], [4.079, 2.838, 17.214], [7.985, 4.6, 19.593], [9.701, 5.393, 20.103], [8.004, 7.738, 14.615], [4.454, 3.662, 14.59], [9.423, 8.256, 19.532], [9.638, 7.128, 23.737], [2.639, 5.689, 22.214], [2.657, 0.208, 19.856], [0.928, 4.074, 19.481], [0.516, 7.297, 15.036], [9.65, 0.277, 20.05], [6.138, 5.692, 22.211], [9.52, 1.397, 18.122], [9.643, 1.876, 23.731], [4.785, 0.279, 18.122], [7.889, 8.28, 23.309], [6.244, 8.167, 19.344], [7.894, 4.284, 21.731], [0.893, 1.56, 21.912], [0.885, 9.532, 21.724], [2.912, 2.997, 19.647], [6.141, 9.572, 23.68], [3.99, 8.274, 17.939], [4.394, 9.533, 21.725], [9.644, 4.318, 23.688], [7.898, 9.5, 19.671], [2.639, 1.872, 23.737], [1.932, 2.635, 14.63], [9.181, 3.134, 19.047], [4.385, 4.282, 21.732], [4.388, 3.025, 23.312], [6.724, 3.036, 16.042], [6.14, 4.319, 23.682], [3.332, 9.015, 13.086], [4.599, 4.135, 19.588], [2.616, 6.691, 18.504], [0.943, 2.302, 18.294], [7.888, 6.809, 21.92], [9.641, 0.441, 22.204], [6.139, 1.878, 23.733], [0.889, 8.276, 23.309], [6.139, 0.443, 22.206], [2.642, 7.126, 23.74], [9.638, 9.57, 23.679], [7.89, 1.56, 21.918], [2.674, 5.448, 20.114], [4.97, 0.964, 15.478], [0.892, 3.025, 23.31], [0.889, 4.281, 21.729], [6.769, 8.852, 13.845], [2.755, 4.17, 14.357], [2.836, 8.313, 15.449], [1.289, 5.237, 18.03], [7.372, 5.918, 18.02], [10.038, 9.623, 14.933], [2.461, 0.056, 14.085], [10.136, 10.082, 10.998], [9.261, 1.873, 16.168], [2.623, 0.046, 16.769], [6.082, 7.892, 16.697], [8.151, 2.491, 13.461], [2.461, 5.438, 15.407], [5.106, 8.871, 14.443], [5.066, 2.588, 15.844], [2.178, 6.926, 14.827], [8.963, 4.385, 15.286], [9.688, 8.104, 14.315], [0.772, 1.436, 12.636], [1.187, 8.006, 17.775], [4.544, 5.754, 18.142], [6.19, 1.166, 18.913], [8.338, 2.939, 15.184], [6.006, 6.924, 18.046], [7.646, 0.522, 18.305]]}, "run_times": ["melt and quench of 2 cells with the learned potential PET-MAD, 64 runs (169 atoms): 3,076 to 5,686 s each on 4 vCPUs (AMD EPYC, Intel Xeon).", "r²SCAN relaxation, 127 runs (169 atoms): 107 to 1,197 s each on 16 vCPUs (AMD EPYC, Intel Xeon).", "HSE06 single point, 4 runs (169 atoms): 589 to 665 s each on 16 vCPUs (AMD EPYC)."]}